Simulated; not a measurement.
{"material": "ZrN on InP(110)", "family": "semiconductors under one contact", "design": {"semiconductor": "InP", "face": "(110)", "contact": "ZrN"}, "name": "ZrN on InP(110)", "semiconductor": "InP", "semiconductor_face": "(110)", "contact": "ZrN", "contact_structure": "rock salt", "contact_space_group": "Fm-3m", "spin": "none, so any magnetic order is left out", "terminating_element": null, "segregated_element": null, "method": "Periodic cells of alternating semiconductor and contact, each with two interfaces and its own orientation of the contact, which takes the strain. The learned potential PET-MAD chose each cell's endings and arrangement. Our DFT code then relaxed all but the semiconductor's middle in r²SCAN (PAW, 480 eV). A barrier joins r²SCAN's Fermi level to the bulk's HSE06 band edges through the electrostatic potential in that middle, with spin–orbit coupling in the valence edge. It and the interface energy are means of the cell's two interfaces. The interface energy is against the bulk semiconductor and the strained contact, whose strain energy is the learned potential's, at the chemical potentials given, and against the pure element for any added atoms. A relaxation has settled once its forces are under 0.12 eV/Å and the next step promises under 0.03 eV, or once they are under 0.35 eV/Å and two steps have gained under 0.03 eV.", "check_against_measurements": {"summary": "The calculated electron barriers were compared with 84 published values, for cleanly laid metals and a few silicides on 16 semiconductors, and their difference between two semiconductors under one contact was 0.42 eV off (root mean square), or 0.38 eV without two partly finished cases. Diamond, SiC, GaN and ZnO were then set aside, as their barriers had been 0.6 to 1.2 eV off in separate checks of changing the contact, and on the other eleven it was 0.30 eV off, against 0.58 eV for predicting none, with barriers that were 0.16 eV too low on average, and nearly 0.4 eV on ZnS, ZnTe and CdTe. The difference between two contacts on one III–V crystal was worse than predicting none, and so was that between two nitrides or other such compounds on Si or Ge. On Ge, counting a later comparison, six of the seven contacts that were calculated under 0.35 eV measure 0.49 to 0.60. The ordered alloys, InAs, GaSb, AlSb, AlP, BP, BAs, BeTe, CdSe, the polar faces of CdS, compound contacts on any of these but Si and Ge, hole barriers, interface energies and the effect of changing the face are unchecked.", "properties": {"electron barrier": {"bar": "missed, with an error in a change of 0.42 eV, against a bar of 0.40 and 1.50 for predicting no change, once two partly finished cases are counted", "least_change_taken_as_resolved": "0.45 eV"}}, "failed": {"a barrier's change between two contacts on one III–V crystal": "an error in a change of 0.22 eV, against a bar of 0.40 and 0.17 for predicting no change", "a barrier's change between two nitrides or other such compounds on Si or Ge": "an error in a change of 0.36 eV, against a bar of 0.40 and 0.26 for predicting no change"}}, "notes": ["every interface is clean and at 0 K; the search lets the outer 3 to 4 Å of each crystal mix, which for a reactive metal can take up most or all of the contact, as that may be only 11 Å thick", "the search is short and can miss the lowest arrangement, and the barriers have no image lowering or band bending", "the k-mesh is shifted to leave out the zone's centre, so states at a band's very edge aren't sampled; a negative barrier means that the Fermi level lies in the band, and its size is rough", "VASP supplied the band edges' small steps from the k-mesh to the true extrema, and the spin–orbit shift"], "caution": "Some of these results are doubtful; see the notes after them.", "electron_barrier_eV": 0.27, "hole_barrier_eV": 1.07, "hse06_band_gap_eV": 1.34, "interface_energy_J_per_m2": 1.49, "values_are": "means over the cells", "cells_without_a_result": 0, "barrier_standard_error_eV": 0.11, "barrier_standard_error_is": "from these cells' scatter", "chemical_potentials_against_the_elements_eV": {"In": -0.38, "P": -0.38, "Zr": -1.94, "N": -1.94}, "cells": [{"contact_face": "(100)", "contact_strains_percent": [5.1, -0.9], "area_angstrom2": 98.6, "formula": "In48N54P48Zr56", "electron_barrier_eV": 0.23, "hole_barrier_eV": 1.1, "interface_energy_J_per_m2": 1.52, "k_mesh": [4, 4, 1], "largest_force_eV_per_angstrom": 0.111, "relaxation_settled": true, "thickest_mixed_layer_angstrom": 0.0, "contact_atoms": 110, "contact_atoms_over_3.6_angstrom_from_the_semiconductors": 72, "structure_from_the_learned_potential": {"lattice_angstrom": [[8.349, 5.904, 0.0], [-8.349, 5.904, 0.0], [-6.758, -0.678, 40.173]], "species": ["N", "N", "N", "N", "N", "Zr", "N", "Zr", "Zr", "Zr", "Zr", "Zr", "Zr", "Zr", "N", "N", "N", "Zr", "N", "N", "N", "Zr", "Zr", "N", "N", "Zr", "N", "N", "Zr", "N", "Zr", "Zr", "Zr", "Zr", "Zr", "N", "Zr", "In", "P", "In", "P", "P", "P", "In", "In", "P", "In", "In", "In", "P", "P", "P", "In", "P", "P", "P", "In", "In", "P", "In", "In", "In", "In", "In", "In", "P", "P", "P", "P", "In", "In", "In", "In", "P", "P", "P", "P", "In", "In", "In", "In", "P", "P", "P", "P", "In", "In", "In", "In", "P", "P", "P", "P", "In", "In", "In", "In", "P", "P", "P", "P", "In", "In", "In", "In", "P", "P", "P", "P", "In", "In", "P", "In", "In", "P", "P", "P", "In", "P", "P", "P", "In", "In", "In", "P", "In", "In", "P", "P", "P", "In", "P", "In", "Zr", "N", "Zr", "Zr", "Zr", "Zr", "Zr", "N", "Zr", "N", "N", "Zr", "N", "N", "Zr", "Zr", "N", "N", "N", "Zr", "N", "N", "N", "Zr", "Zr", "Zr", "Zr", "Zr", "Zr", "Zr", "N", "Zr", "N", "N", "N", "N", "N", "N", "N", "N", "N", "N", "N", "N", "N", "N", "Zr", "Zr", "Zr", "Zr", "Zr", "Zr", "Zr", "Zr", "Zr", "N", "N", "N", "N", "N", "N", "N", "N", "N", "Zr", "Zr", "Zr", "Zr", "Zr", "Zr", "Zr", "Zr", "Zr"], "cartesian_positions_angstrom": [[4.227, 5.159, -16.634], [-7.841, 5.808, -16.625], [2.371, 2.536, -16.612], [-0.398, 4.519, -16.616], [-2.256, 1.884, -16.611], [0.046, 2.215, -16.705], [1.459, 7.135, -16.582], [3.778, 7.463, -16.685], [1.908, 4.85, -16.683], [-0.863, 6.807, -16.678], [-5.495, 6.144, -16.672], [0.976, 9.41, -16.67], [6.538, 5.483, -16.661], [-2.719, 4.186, -16.67], [-3.187, 6.471, -16.56], [-5.036, 3.852, -16.559], [-1.337, 9.093, -16.54], [-3.66, 8.764, -16.588], [-5.615, 6.158, -14.513], [6.516, 5.528, -14.488], [-0.849, 6.829, -14.485], [-7.8, 5.792, -14.431], [4.202, 5.211, -14.433], [1.921, 4.83, -14.467], [3.795, 7.473, -14.467], [-0.395, 4.496, -14.411], [0.037, 2.227, -14.446], [-2.642, 4.132, -14.443], [2.258, 2.526, -14.393], [1.011, 9.403, -14.429], [-5.052, 3.836, -14.368], [-1.283, 9.075, -14.311], [-3.116, 6.427, -14.327], [-2.232, 1.895, -14.31], [1.464, 7.144, -14.284], [-3.726, 8.798, -14.197], [-3.958, 8.915, -11.941], [-4.348, 5.601, -11.642], [2.21, 1.692, -11.63], [0.052, 5.712, -11.606], [-1.939, 7.517, -11.595], [2.067, 7.475, -11.586], [-2.072, 1.643, -11.56], [8.179, 5.773, -11.529], [4.191, 6.063, -11.521], [4.212, 4.398, -9.467], [2.061, 8.853, -9.459], [-2.096, 3.002, -9.444], [2.026, 2.988, -9.401], [-4.201, 4.454, -9.37], [0.023, 10.385, -9.322], [-0.011, 4.484, -9.35], [-1.991, 8.853, -9.313], [2.11, 7.391, -7.339], [-2.091, 1.507, -7.34], [2.09, 1.502, -7.33], [4.194, 5.912, -7.304], [-4.195, 5.909, -7.294], [-2.081, 7.354, -7.289], [0.033, 5.919, -7.272], [-0.008, 0.043, -7.258], [-2.087, 8.855, -5.218], [2.087, 2.952, -5.218], [2.087, 8.855, -5.218], [-2.087, 2.952, -5.218], [-4.174, 4.428, -5.218], [0.0, 10.331, -5.218], [0.0, 4.428, -5.218], [4.174, 4.428, -5.218], [0.0, 0.0, -3.131], [4.174, 5.904, -3.131], [-4.174, 5.904, -3.131], [0.0, 5.904, -3.131], [-2.087, 7.38, -3.131], [-6.262, 7.38, -3.131], [2.087, 7.38, -3.131], [6.262, 7.38, -3.131], [2.087, 2.952, -1.044], [-2.087, 2.952, -1.044], [-2.087, 8.855, -1.044], [2.087, 8.855, -1.044], [0.0, 10.331, -1.044], [4.174, 4.428, -1.044], [-4.174, 4.428, -1.044], [0.0, 4.428, -1.044], [4.174, 5.904, 1.044], [0.0, 5.904, 1.044], [-8.349, 5.904, 1.044], [-4.174, 5.904, 1.044], [-6.262, 7.38, 1.044], [6.262, 7.38, 1.044], [-2.087, 7.38, 1.044], [2.087, 7.38, 1.044], [-2.087, 2.952, 3.131], [2.087, 8.855, 3.131], [2.087, 2.952, 3.131], [-2.087, 8.855, 3.131], [4.174, 4.428, 3.131], [0.0, 4.428, 3.131], [0.0, 10.331, 3.131], [-4.174, 4.428, 3.131], [0.0, 5.904, 5.218], [-4.174, 5.904, 5.218], [4.174, 5.904, 5.218], [0.0, 0.0, 5.218], [6.262, 7.38, 5.218], [2.087, 7.38, 5.218], [-6.262, 7.38, 5.218], [-2.087, 7.38, 5.218], [2.07, 2.992, 7.259], [2.106, 8.867, 7.274], [-0.006, 10.305, 7.289], [-2.119, 8.86, 7.294], [-2.077, 2.958, 7.305], [4.166, 4.453, 7.33], [-0.013, 4.457, 7.341], [-4.163, 4.433, 7.336], [-8.273, 5.89, 9.322], [2.093, 1.517, 9.319], [2.056, 7.434, 9.354], [-2.135, 7.394, 9.362], [4.09, 5.935, 9.405], [-0.027, 5.946, 9.45], [-4.22, 5.888, 9.456], [6.281, 7.341, 9.468], [-2.084, 3.101, 11.521], [1.911, 2.81, 11.524], [0.001, 4.58, 11.561], [-4.203, 4.521, 11.591], [0.113, 10.447, 11.594], [2.114, 8.661, 11.609], [4.268, 4.626, 11.626], [-2.301, 8.526, 11.633], [6.451, 5.948, 11.944], [6.674, 5.822, 14.2], [-4.837, 4.17, 14.287], [-0.183, 4.824, 14.314], [-7.588, 6.107, 14.317], [-1.072, 9.358, 14.328], [-3.004, 6.769, 14.362], [-5.293, 6.43, 14.431], [4.309, 5.452, 14.394], [-0.594, 7.06, 14.435], [2.09, 5.153, 14.443], [1.658, 7.427, 14.404], [-2.502, 4.493, 14.464], [3.974, 7.758, 14.466], [-2.098, 2.236, 14.438], [2.592, 2.816, 14.437], [1.196, 9.759, 14.48], [0.223, 2.55, 14.492], [-3.564, 9.086, 14.51], [6.738, 5.792, 16.595], [-7.636, 6.12, 16.549], [-2.986, 6.782, 16.559], [-1.138, 9.401, 16.556], [-0.669, 7.115, 16.664], [0.239, 2.508, 16.671], [-5.322, 6.437, 16.675], [-3.447, 9.072, 16.674], [1.188, 9.736, 16.674], [3.96, 7.776, 16.686], [-2.52, 4.488, 16.686], [-4.839, 4.16, 16.581], [2.098, 5.143, 16.706], [1.653, 7.448, 16.613], [-0.205, 4.813, 16.612], [4.422, 5.465, 16.616], [2.558, 2.833, 16.636], [-2.071, 2.185, 16.647], [0.252, 2.516, 18.976], [2.11, 5.137, 18.973], [3.969, 7.764, 18.97], [-5.31, 6.45, 18.962], [-3.457, 9.077, 18.967], [6.748, 5.795, 18.93], [-2.525, 4.482, 18.967], [-0.67, 7.106, 18.954], [1.183, 9.735, 18.956], [-2.988, 6.783, 18.942], [-1.142, 9.412, 18.931], [-7.641, 6.124, 18.934], [-0.21, 4.814, 18.956], [1.645, 7.44, 18.951], [-4.847, 4.163, 18.951], [2.568, 2.84, 18.961], [4.438, 5.466, 18.943], [-2.063, 2.181, 18.958], [2.577, 2.841, 21.218], [4.431, 5.468, 21.21], [-2.062, 2.184, 21.259], [-2.989, 6.78, 21.203], [-1.132, 9.403, 21.202], [-7.63, 6.126, 21.201], [-0.209, 4.813, 21.219], [1.646, 7.436, 21.202], [-4.845, 4.157, 21.208], [-0.673, 7.115, 21.216], [1.18, 9.74, 21.217], [-5.311, 6.459, 21.219], [2.106, 5.136, 21.223], [3.974, 7.763, 21.236], [-2.526, 4.48, 21.232], [-3.448, 9.077, 21.233], [6.747, 5.801, 21.234], [0.247, 2.511, 21.251]]}, "structure_relaxed_in_r2scan": {"lattice_angstrom": [[8.349, 5.904, 0.0], [-8.349, 5.904, 0.0], [-6.766, -0.68, 40.15]], "species": ["N", "N", "N", "N", "N", "Zr", "N", "Zr", "Zr", "Zr", "Zr", "Zr", "Zr", "Zr", "N", "N", "N", "Zr", "N", "N", "N", "Zr", "Zr", "N", "N", "Zr", "N", "N", "Zr", "N", "Zr", "Zr", "Zr", "Zr", "Zr", "N", "Zr", "In", "P", "In", "P", "P", "P", "In", "In", "P", "In", "In", "In", "P", "P", "P", "In", "P", "P", "P", "In", "In", "P", "In", "In", "In", "In", "In", "In", "P", "P", "P", "P", "In", "In", "In", "In", "P", "P", "P", "P", "In", "In", "In", "In", "P", "P", "P", "P", "In", "In", "In", "In", "P", "P", "P", "P", "In", "In", "In", "In", "P", "P", "P", "P", "In", "In", "In", "In", "P", "P", "P", "P", "In", "In", "P", "In", "In", "P", "P", "P", "In", "P", "P", "P", "In", "In", "In", "P", "In", "In", "P", "P", "P", "In", "P", "In", "Zr", "N", "Zr", "Zr", "Zr", "Zr", "Zr", "N", "Zr", "N", "N", "Zr", "N", "N", "Zr", "Zr", "N", "N", "N", "Zr", "N", "N", "N", "Zr", "Zr", "Zr", "Zr", "Zr", "Zr", "Zr", "N", "Zr", "N", "N", "N", "N", "N", "N", "N", "N", "N", "N", "N", "N", "N", "N", "Zr", "Zr", "Zr", "Zr", "Zr", "Zr", "Zr", "Zr", "Zr", "N", "N", "N", "N", "N", "N", "N", "N", "N", "Zr", "Zr", "Zr", "Zr", "Zr", "Zr", "Zr", "Zr", "Zr"], "cartesian_positions_angstrom": [[4.234, 5.167, -16.645], [-7.835, 5.808, -16.62], [2.371, 2.544, -16.619], [-0.398, 4.524, -16.617], [-2.254, 1.886, -16.613], [0.059, 2.215, -16.678], [1.464, 7.134, -16.582], [3.779, 7.462, -16.671], [1.914, 4.843, -16.672], [-0.859, 6.81, -16.671], [-5.49, 6.153, -16.667], [0.986, 9.414, -16.67], [6.546, 5.491, -16.651], [-2.701, 4.178, -16.67], [-3.181, 6.47, -16.558], [-5.032, 3.856, -16.554], [-1.331, 9.108, -16.54], [-3.663, 8.77, -16.575], [-5.596, 6.157, -14.511], [6.502, 5.53, -14.49], [-0.846, 6.828, -14.484], [-7.802, 5.776, -14.425], [4.203, 5.213, -14.44], [1.924, 4.835, -14.463], [3.817, 7.476, -14.465], [-0.384, 4.521, -14.401], [0.034, 2.233, -14.433], [-2.649, 4.152, -14.441], [2.268, 2.518, -14.38], [1.013, 9.414, -14.439], [-5.035, 3.845, -14.362], [-1.271, 9.065, -14.308], [-3.135, 6.422, -14.347], [-2.223, 1.916, -14.31], [1.443, 7.16, -14.295], [-3.73, 8.82, -14.209], [-3.952, 8.966, -11.986], [-4.306, 5.601, -11.619], [2.255, 1.722, -11.661], [0.076, 5.687, -11.611], [-1.958, 7.522, -11.618], [2.029, 7.487, -11.608], [-2.098, 1.638, -11.572], [8.062, 5.649, -11.578], [4.161, 6.07, -11.523], [4.219, 4.388, -9.459], [2.06, 8.85, -9.466], [-2.09, 2.988, -9.448], [2.039, 2.973, -9.417], [-4.2, 4.439, -9.358], [0.008, 10.368, -9.326], [-0.01, 4.471, -9.352], [-1.99, 8.81, -9.32], [2.106, 7.389, -7.339], [-2.092, 1.503, -7.336], [2.085, 1.499, -7.326], [4.194, 5.913, -7.314], [-4.202, 5.904, -7.3], [-2.086, 7.341, -7.273], [0.035, 5.912, -7.282], [-0.012, 0.036, -7.272], [-2.087, 8.855, -5.218], [2.087, 2.952, -5.218], [2.087, 8.855, -5.218], [-2.087, 2.952, -5.218], [-4.174, 4.428, -5.218], [0.0, 10.331, -5.218], [0.0, 4.428, -5.218], [4.174, 4.428, -5.218], [0.0, 0.0, -3.131], [4.174, 5.904, -3.131], [-4.174, 5.904, -3.131], [0.0, 5.904, -3.131], [-2.087, 7.38, -3.131], [-6.262, 7.38, -3.131], [2.087, 7.38, -3.131], [6.262, 7.38, -3.131], [2.087, 2.952, -1.044], [-2.087, 2.952, -1.044], [-2.087, 8.855, -1.044], [2.087, 8.855, -1.044], [0.0, 10.331, -1.044], [4.174, 4.428, -1.044], [-4.174, 4.428, -1.044], [0.0, 4.428, -1.044], [4.174, 5.904, 1.044], [0.0, 5.904, 1.044], [-8.349, 5.904, 1.044], [-4.174, 5.904, 1.044], [-6.262, 7.38, 1.044], [6.262, 7.38, 1.044], [-2.087, 7.38, 1.044], [2.087, 7.38, 1.044], [-2.087, 2.952, 3.131], [2.087, 8.855, 3.131], [2.087, 2.952, 3.131], [-2.087, 8.855, 3.131], [4.174, 4.428, 3.131], [0.0, 4.428, 3.131], [0.0, 10.331, 3.131], [-4.174, 4.428, 3.131], [0.0, 5.904, 5.218], [-4.174, 5.904, 5.218], [4.174, 5.904, 5.218], [0.0, 0.0, 5.218], [6.262, 7.38, 5.218], [2.087, 7.38, 5.218], [-6.262, 7.38, 5.218], [-2.087, 7.38, 5.218], [2.066, 2.986, 7.274], [2.112, 8.861, 7.285], [-0.009, 10.293, 7.274], [-2.123, 8.854, 7.301], [-2.074, 2.958, 7.318], [4.162, 4.449, 7.325], [-0.014, 4.456, 7.338], [-4.163, 4.433, 7.337], [-8.27, 5.854, 9.327], [2.08, 1.506, 9.325], [2.061, 7.421, 9.357], [-2.13, 7.386, 9.358], [4.111, 5.924, 9.416], [-0.02, 5.936, 9.454], [-4.218, 5.891, 9.464], [6.291, 7.337, 9.465], [-2.118, 3.107, 11.535], [1.809, 2.697, 11.576], [-0.026, 4.578, 11.574], [-4.247, 4.534, 11.612], [0.108, 10.464, 11.623], [2.149, 8.637, 11.616], [4.316, 4.676, 11.66], [-2.261, 8.539, 11.624], [6.464, 6.0, 11.997], [6.678, 5.842, 14.22], [-4.849, 4.18, 14.288], [-0.17, 4.848, 14.305], [-7.569, 6.089, 14.329], [-1.087, 9.35, 14.352], [-2.988, 6.77, 14.371], [-5.294, 6.437, 14.45], [4.325, 5.447, 14.39], [-0.599, 7.086, 14.448], [2.094, 5.154, 14.445], [1.672, 7.455, 14.412], [-2.478, 4.503, 14.47], [3.981, 7.764, 14.472], [-2.093, 2.246, 14.457], [2.59, 2.814, 14.432], [1.19, 9.764, 14.489], [0.215, 2.556, 14.501], [-3.55, 9.091, 14.513], [6.739, 5.796, 16.581], [-7.628, 6.127, 16.561], [-2.98, 6.789, 16.564], [-1.132, 9.402, 16.57], [-0.657, 7.105, 16.673], [0.244, 2.522, 16.667], [-5.312, 6.445, 16.675], [-3.443, 9.083, 16.667], [1.198, 9.736, 16.676], [3.969, 7.775, 16.69], [-2.521, 4.483, 16.686], [-4.838, 4.164, 16.582], [2.109, 5.148, 16.689], [1.652, 7.451, 16.618], [-0.202, 4.818, 16.614], [4.42, 5.47, 16.63], [2.563, 2.838, 16.635], [-2.064, 2.192, 16.655], [0.252, 2.519, 18.98], [2.112, 5.139, 18.984], [3.972, 7.765, 18.979], [-5.308, 6.453, 18.974], [-3.459, 9.085, 18.965], [6.745, 5.801, 18.952], [-2.522, 4.485, 18.979], [-0.666, 7.107, 18.964], [1.184, 9.736, 18.963], [-2.988, 6.794, 18.919], [-1.135, 9.418, 18.914], [-7.643, 6.126, 18.928], [-0.21, 4.812, 18.948], [1.654, 7.446, 18.926], [-4.841, 4.176, 18.939], [2.567, 2.833, 18.937], [4.442, 5.458, 18.94], [-2.06, 2.181, 18.918], [2.578, 2.847, 21.185], [4.429, 5.472, 21.19], [-2.066, 2.187, 21.219], [-2.989, 6.782, 21.178], [-1.135, 9.408, 21.172], [-7.626, 6.123, 21.179], [-0.213, 4.81, 21.202], [1.643, 7.436, 21.177], [-4.842, 4.157, 21.191], [-0.667, 7.124, 21.209], [1.184, 9.742, 21.214], [-5.309, 6.461, 21.223], [2.096, 5.137, 21.232], [3.971, 7.762, 21.224], [-2.526, 4.488, 21.226], [-3.442, 9.076, 21.23], [6.751, 5.798, 21.265], [0.241, 2.502, 21.238]]}}, {"contact_face": "(100)", "contact_strains_percent": [5.1, -0.9], "area_angstrom2": 98.6, "formula": "In52N50P52Zr54", "electron_barrier_eV": 0.6, "hole_barrier_eV": 0.74, "interface_energy_J_per_m2": 1.44, "rough_electron_barriers_at_the_semiconductors_upper_and_lower_faces_from_the_field_in_its_middle_eV": [0.53, 0.67], "k_mesh": [4, 2, 1], "largest_force_eV_per_angstrom": 0.108, "relaxation_settled": true, "thickest_mixed_layer_angstrom": 0.0, "contact_atoms": 104, "contact_atoms_over_3.6_angstrom_from_the_semiconductors": 70, "structure_from_the_learned_potential": {"lattice_angstrom": [[4.174, 5.904, 0.0], [-12.523, 5.904, 0.0], [0.148, 3.646, 41.821]], "species": ["N", "N", "N", "Zr", "N", "N", "Zr", "Zr", "N", "Zr", "Zr", "Zr", "N", "Zr", "N", "Zr", "N", "Zr", "N", "Zr", "N", "N", "N", "N", "N", "Zr", "Zr", "Zr", "Zr", "Zr", "Zr", "Zr", "N", "N", "Zr", "P", "P", "P", "In", "P", "In", "In", "In", "In", "In", "P", "In", "In", "P", "P", "P", "P", "P", "P", "In", "In", "In", "In", "P", "In", "In", "In", "P", "P", "P", "P", "In", "In", "In", "In", "In", "P", "P", "P", "P", "In", "In", "In", "In", "P", "P", "P", "P", "In", "In", "In", "In", "P", "P", "P", "P", "In", "In", "In", "In", "P", "P", "P", "P", "In", "In", "In", "In", "P", "P", "P", "P", "In", "In", "In", "In", "P", "P", "P", "P", "In", "P", "In", "P", "P", "In", "P", "In", "In", "P", "In", "P", "In", "In", "P", "P", "In", "In", "In", "In", "P", "P", "P", "P", "Zr", "N", "N", "Zr", "Zr", "N", "Zr", "Zr", "Zr", "Zr", "N", "N", "N", "Zr", "Zr", "Zr", "Zr", "Zr", "Zr", "Zr", "Zr", "N", "Zr", "Zr", "N", "N", "N", "N", "Zr", "N", "N", "N", "N", "N", "N", "N", "N", "N", "N", "N", "N", "N", "Zr", "Zr", "Zr", "Zr", "Zr", "Zr", "Zr", "Zr", "Zr", "N", "N", "N", "N", "N", "N", "N", "N", "N", "Zr", "Zr", "Zr", "Zr", "Zr", "Zr", "Zr", "Zr", "Zr"], "cartesian_positions_angstrom": [[-1.779, 7.393, -18.587], [-5.501, 4.786, -18.591], [-11.924, 6.001, -18.589], [-7.34, 3.486, -18.709], [-5.008, 8.032, -18.607], [-8.711, 5.399, -18.605], [2.896, 4.697, -18.676], [-3.636, 6.076, -18.678], [1.037, 3.396, -18.557], [-6.383, 9.981, -18.699], [-6.889, 6.735, -18.681], [-4.074, 2.759, -18.635], [-8.248, 8.675, -18.577], [-10.079, 7.318, -18.667], [1.507, 6.698, -18.508], [-0.824, 2.134, -18.61], [-2.259, 4.096, -18.487], [-0.389, 5.382, -18.545], [-4.287, 2.942, -16.513], [-5.017, 8.072, -16.459], [2.917, 4.713, -16.483], [-7.37, 3.504, -16.501], [-3.715, 6.148, -16.448], [-0.587, 1.854, -16.424], [-6.349, 9.959, -16.449], [-1.836, 7.531, -16.381], [1.788, 6.58, -16.336], [1.096, 3.218, -16.343], [-8.215, 8.665, -16.375], [-11.853, 5.909, -16.316], [-8.693, 5.39, -16.323], [-5.588, 4.854, -16.299], [-6.874, 6.746, -16.345], [-10.053, 7.3, -16.319], [-2.625, 4.257, -16.229], [-0.394, 5.395, -15.663], [-8.368, 10.59, -13.74], [-4.372, 4.429, -13.713], [-2.664, 2.408, -13.685], [-8.357, 4.551, -13.645], [-2.261, 8.621, -13.557], [1.631, 3.601, -13.284], [-6.33, 9.262, -13.112], [-4.132, 5.84, -11.597], [0.162, 5.62, -11.586], [-10.413, 7.569, -11.541], [-8.389, 6.005, -11.529], [0.056, 0.138, -11.495], [-1.97, 7.188, -11.462], [-6.225, 7.375, -11.454], [-2.1, 1.51, -11.391], [-8.321, 4.438, -9.462], [-4.214, 4.428, -9.441], [-8.324, 10.377, -9.437], [-2.079, 8.781, -9.443], [-6.248, 8.884, -9.354], [-10.408, 8.868, -9.348], [-2.097, 3.01, -9.334], [0.022, 4.418, -9.319], [-4.186, 5.886, -7.327], [-8.329, 5.874, -7.327], [-8.336, 11.811, -7.313], [-2.106, 7.375, -7.304], [-6.259, 7.376, -7.303], [-10.404, 7.36, -7.292], [-2.082, 1.475, -7.293], [-0.004, 5.928, -7.282], [-6.262, 8.855, -5.218], [-6.262, 2.952, -5.218], [-10.436, 8.855, -5.218], [-2.087, 2.952, -5.218], [-8.349, 4.428, -5.218], [-4.174, 4.428, -5.218], [-8.349, 10.331, -5.218], [0.0, 4.428, -5.218], [-8.349, 5.904, -3.131], [-4.174, 5.904, -3.131], [-12.524, 5.904, -3.131], [0.0, 5.904, -3.131], [-6.262, 7.38, -3.131], [-2.087, 7.38, -3.131], [-10.436, 7.38, -3.131], [-2.087, 1.476, -3.131], [-6.262, 8.855, -1.044], [-6.262, 2.952, -1.044], [-10.436, 8.855, -1.044], [-2.087, 2.952, -1.044], [-8.349, 4.428, -1.044], [-4.174, 4.428, -1.044], [-8.349, 10.331, -1.044], [0.0, 4.428, -1.044], [-8.349, 5.904, 1.044], [-4.174, 5.904, 1.044], [-12.524, 5.904, 1.044], [0.0, 5.904, 1.044], [-6.262, 7.38, 1.044], [-2.087, 7.38, 1.044], [-10.436, 7.38, 1.044], [-2.087, 1.476, 1.044], [-6.262, 8.855, 3.131], [-6.262, 2.952, 3.131], [-10.436, 8.855, 3.131], [-2.087, 2.952, 3.131], [-8.349, 4.428, 3.131], [-4.174, 4.428, 3.131], [-8.349, 10.331, 3.131], [0.0, 4.428, 3.131], [-8.349, 5.904, 5.218], [-4.174, 5.904, 5.218], [-12.524, 5.904, 5.218], [0.0, 5.904, 5.218], [-6.262, 7.38, 5.218], [-2.087, 7.38, 5.218], [-10.436, 7.38, 5.218], [-2.087, 1.476, 5.218], [-2.129, 2.991, 7.261], [-0.018, 4.438, 7.304], [-2.074, 8.84, 7.312], [-4.198, 4.468, 7.325], [-8.339, 4.443, 7.317], [2.062, 2.947, 7.318], [-8.333, 10.296, 7.327], [-6.227, 8.802, 7.357], [0.011, 0.311, 9.07], [-2.184, 1.481, 9.352], [-4.199, 6.014, 9.379], [-2.017, 7.378, 9.442], [-8.354, 5.823, 9.534], [-0.007, 5.704, 9.573], [-10.44, 7.515, 9.532], [-6.284, 7.47, 9.567], [-5.736, 9.67, 11.101], [-6.509, 3.365, 11.173], [-1.875, 3.247, 11.189], [1.383, 3.612, 11.293], [-4.111, 4.598, 11.513], [1.11, 7.1, 13.271], [0.237, 0.519, 13.328], [-8.964, 5.766, 13.362], [-4.471, 3.278, 13.988], [-5.229, 8.278, 14.043], [-2.111, 7.688, 14.08], [-3.93, 6.366, 14.069], [-6.758, 10.197, 14.032], [-8.52, 9.006, 14.085], [2.474, 4.985, 14.044], [-10.345, 7.862, 14.047], [-7.598, 3.676, 14.082], [-1.109, 2.648, 14.107], [0.606, 3.882, 14.162], [-5.79, 5.137, 14.19], [-2.569, 4.494, 14.209], [-0.843, 5.773, 14.167], [-7.008, 7.06, 14.153], [0.238, 0.511, 16.264], [1.166, 7.1, 16.324], [-9.049, 5.751, 16.299], [-2.069, 7.739, 16.381], [-8.562, 9.046, 16.342], [-5.299, 8.392, 16.37], [-4.408, 3.151, 16.293], [0.703, 3.804, 16.383], [-5.79, 5.087, 16.398], [2.558, 5.106, 16.267], [-3.929, 6.407, 16.307], [-6.708, 10.345, 16.26], [-10.423, 7.736, 16.257], [-2.571, 4.441, 16.423], [-7.634, 3.783, 16.297], [-0.703, 5.782, 16.325], [-7.163, 7.058, 16.299], [-1.157, 2.494, 16.31], [0.706, 3.796, 18.645], [0.242, 0.516, 18.575], [-8.572, 9.043, 18.612], [-2.541, 4.448, 18.691], [1.171, 7.074, 18.612], [-5.785, 5.106, 18.663], [-2.075, 7.729, 18.666], [-9.037, 5.766, 18.584], [-5.324, 8.386, 18.632], [-4.397, 3.132, 18.656], [-0.689, 5.779, 18.636], [-1.153, 2.473, 18.614], [-7.646, 3.792, 18.621], [-3.929, 6.42, 18.65], [-6.718, 10.367, 18.577], [-7.183, 7.076, 18.596], [2.562, 5.119, 18.589], [-10.428, 7.72, 18.576], [-1.146, 2.477, 20.872], [2.558, 5.105, 20.864], [-10.427, 7.735, 20.838], [-4.393, 3.135, 20.956], [-0.679, 5.753, 20.917], [-7.642, 3.801, 20.877], [-3.933, 6.425, 20.906], [-6.713, 10.356, 20.85], [-7.175, 7.081, 20.847], [-2.07, 7.734, 20.949], [-2.541, 4.444, 20.95], [1.156, 7.076, 20.925], [-5.33, 8.405, 20.885], [-5.774, 5.096, 20.918], [-8.573, 9.057, 20.877], [-9.042, 5.774, 20.88], [0.717, 3.787, 20.897], [0.24, 0.508, 20.888]]}, "structure_relaxed_in_r2scan": {"lattice_angstrom": [[4.174, 5.904, 0.0], [-12.523, 5.904, 0.0], [0.162, 3.635, 41.803]], "species": ["N", "N", "N", "Zr", "N", "N", "Zr", "Zr", "N", "Zr", "Zr", "Zr", "N", "Zr", "N", "Zr", "N", "Zr", "N", "Zr", "N", "N", "N", "N", "N", "Zr", "Zr", "Zr", "Zr", "Zr", "Zr", "Zr", "N", "N", "Zr", "P", "P", "P", "In", "P", "In", "In", "In", "In", "In", "P", "In", "In", "P", "P", "P", "P", "P", "P", "In", "In", "In", "In", "P", "In", "In", "In", "P", "P", "P", "P", "In", "In", "In", "In", "In", "P", "P", "P", "P", "In", "In", "In", "In", "P", "P", "P", "P", "In", "In", "In", "In", "P", "P", "P", "P", "In", "In", "In", "In", "P", "P", "P", "P", "In", "In", "In", "In", "P", "P", "P", "P", "In", "In", "In", "In", "P", "P", "P", "P", "In", "P", "In", "P", "P", "In", "P", "In", "In", "P", "In", "P", "In", "In", "P", "P", "In", "In", "In", "In", "P", "P", "P", "P", "Zr", "N", "N", "Zr", "Zr", "N", "Zr", "Zr", "Zr", "Zr", "N", "N", "N", "Zr", "Zr", "Zr", "Zr", "Zr", "Zr", "Zr", "Zr", "N", "Zr", "Zr", "N", "N", "N", "N", "Zr", "N", "N", "N", "N", "N", "N", "N", "N", "N", "N", "N", "N", "N", "Zr", "Zr", "Zr", "Zr", "Zr", "Zr", "Zr", "Zr", "Zr", "N", "N", "N", "N", "N", "N", "N", "N", "N", "Zr", "Zr", "Zr", "Zr", "Zr", "Zr", "Zr", "Zr", "Zr"], "cartesian_positions_angstrom": [[-1.804, 7.392, -18.584], [-5.522, 4.782, -18.58], [-11.936, 6.002, -18.58], [-7.339, 3.474, -18.685], [-5.025, 8.026, -18.59], [-8.726, 5.396, -18.6], [2.894, 4.696, -18.64], [-3.653, 6.066, -18.655], [1.034, 3.392, -18.558], [-6.388, 9.984, -18.686], [-6.908, 6.737, -18.673], [-4.078, 2.758, -18.604], [-8.254, 8.67, -18.555], [-10.103, 7.314, -18.67], [1.487, 6.692, -18.511], [-0.834, 2.112, -18.595], [-2.262, 4.091, -18.497], [-0.399, 5.368, -18.532], [-4.298, 2.914, -16.5], [-5.027, 8.06, -16.438], [2.899, 4.722, -16.475], [-7.387, 3.492, -16.51], [-3.721, 6.137, -16.449], [-0.593, 1.851, -16.426], [-6.367, 9.955, -16.456], [-1.871, 7.513, -16.359], [1.759, 6.605, -16.326], [1.1, 3.206, -16.337], [-8.233, 8.67, -16.358], [-11.87, 5.902, -16.268], [-8.702, 5.379, -16.306], [-5.597, 4.83, -16.243], [-6.877, 6.734, -16.362], [-10.064, 7.289, -16.357], [-2.632, 4.244, -16.224], [-0.401, 5.369, -15.699], [-8.353, 10.556, -13.775], [-4.325, 4.462, -13.742], [-2.684, 2.405, -13.671], [-8.337, 4.537, -13.683], [-2.212, 8.607, -13.563], [1.604, 3.624, -13.317], [-6.321, 9.298, -13.062], [-4.091, 5.856, -11.599], [0.194, 5.592, -11.606], [-10.421, 7.566, -11.563], [-8.391, 6.012, -11.543], [0.058, 0.139, -11.508], [-1.934, 7.202, -11.449], [-6.214, 7.368, -11.467], [-2.096, 1.517, -11.395], [-8.317, 4.442, -9.479], [-4.205, 4.435, -9.447], [-8.331, 10.375, -9.446], [-2.068, 8.789, -9.444], [-6.248, 8.887, -9.36], [-10.423, 8.86, -9.361], [-2.083, 3.018, -9.339], [0.025, 4.434, -9.309], [-4.176, 5.889, -7.332], [-8.332, 5.873, -7.337], [-8.337, 11.811, -7.319], [-2.102, 7.388, -7.302], [-6.258, 7.379, -7.306], [-10.406, 7.364, -7.296], [-2.078, 1.483, -7.294], [0.0, 5.934, -7.281], [-6.262, 8.855, -5.218], [-6.262, 2.952, -5.218], [-10.436, 8.855, -5.218], [-2.087, 2.952, -5.218], [-8.349, 4.428, -5.218], [-4.174, 4.428, -5.218], [-8.349, 10.331, -5.218], [0.0, 4.428, -5.218], [-8.349, 5.904, -3.131], [-4.174, 5.904, -3.131], [-12.524, 5.904, -3.131], [0.0, 5.904, -3.131], [-6.262, 7.38, -3.131], [-2.087, 7.38, -3.131], [-10.436, 7.38, -3.131], [-2.087, 1.476, -3.131], [-6.262, 8.855, -1.044], [-6.262, 2.952, -1.044], [-10.436, 8.855, -1.044], [-2.087, 2.952, -1.044], [-8.349, 4.428, -1.044], [-4.174, 4.428, -1.044], [-8.349, 10.331, -1.044], [0.0, 4.428, -1.044], [-8.349, 5.904, 1.044], [-4.174, 5.904, 1.044], [-12.524, 5.904, 1.044], [0.0, 5.904, 1.044], [-6.262, 7.38, 1.044], [-2.087, 7.38, 1.044], [-10.436, 7.38, 1.044], [-2.087, 1.476, 1.044], [-6.262, 8.855, 3.131], [-6.262, 2.952, 3.131], [-10.436, 8.855, 3.131], [-2.087, 2.952, 3.131], [-8.349, 4.428, 3.131], [-4.174, 4.428, 3.131], [-8.349, 10.331, 3.131], [0.0, 4.428, 3.131], [-8.349, 5.904, 5.218], [-4.174, 5.904, 5.218], [-12.524, 5.904, 5.218], [0.0, 5.904, 5.218], [-6.262, 7.38, 5.218], [-2.087, 7.38, 5.218], [-10.436, 7.38, 5.218], [-2.087, 1.476, 5.218], [-2.126, 3.005, 7.255], [-0.026, 4.462, 7.296], [-2.083, 8.856, 7.311], [-4.196, 4.483, 7.338], [-8.335, 4.475, 7.301], [2.042, 2.962, 7.306], [-8.336, 10.297, 7.317], [-6.2, 8.819, 7.348], [0.007, 0.371, 8.988], [-2.18, 1.525, 9.368], [-4.186, 6.054, 9.384], [-2.005, 7.414, 9.45], [-8.363, 5.827, 9.561], [0.017, 5.729, 9.57], [-10.448, 7.548, 9.527], [-6.282, 7.496, 9.56], [-5.682, 9.665, 11.106], [-6.509, 3.376, 11.227], [-1.892, 3.271, 11.234], [1.323, 3.588, 11.288], [-4.108, 4.649, 11.559], [1.112, 7.092, 13.355], [0.249, 0.498, 13.394], [-8.963, 5.724, 13.418], [-4.473, 3.256, 14.044], [-5.222, 8.245, 14.095], [-2.114, 7.638, 14.139], [-3.931, 6.329, 14.038], [-6.758, 10.162, 14.027], [-8.525, 8.995, 14.106], [2.462, 4.971, 14.037], [-10.326, 7.842, 14.052], [-7.575, 3.63, 14.103], [-1.091, 2.639, 14.095], [0.619, 3.864, 14.216], [-5.792, 5.126, 14.212], [-2.567, 4.48, 14.237], [-0.856, 5.767, 14.174], [-6.989, 7.026, 14.15], [0.245, 0.491, 16.245], [1.169, 7.09, 16.296], [-9.053, 5.742, 16.272], [-2.082, 7.722, 16.39], [-8.56, 9.038, 16.334], [-5.294, 8.374, 16.374], [-4.414, 3.132, 16.316], [0.717, 3.769, 16.379], [-5.78, 5.055, 16.397], [2.558, 5.085, 16.284], [-3.93, 6.391, 16.33], [-6.696, 10.308, 16.279], [-10.42, 7.731, 16.274], [-2.569, 4.432, 16.423], [-7.625, 3.761, 16.334], [-0.71, 5.76, 16.341], [-7.153, 7.039, 16.311], [-1.167, 2.5, 16.329], [0.704, 3.787, 18.65], [0.242, 0.503, 18.61], [-8.572, 9.028, 18.627], [-2.542, 4.435, 18.694], [1.169, 7.062, 18.651], [-5.777, 5.091, 18.678], [-2.074, 7.713, 18.686], [-9.027, 5.751, 18.612], [-5.328, 8.372, 18.646], [-4.39, 3.118, 18.625], [-0.68, 5.76, 18.63], [-1.15, 2.449, 18.604], [-7.649, 3.783, 18.62], [-3.929, 6.403, 18.658], [-6.718, 10.358, 18.563], [-7.18, 7.06, 18.591], [2.563, 5.115, 18.578], [-10.426, 7.699, 18.564], [-1.145, 2.458, 20.861], [2.554, 5.1, 20.832], [-10.428, 7.724, 20.82], [-4.39, 3.123, 20.918], [-0.674, 5.742, 20.905], [-7.649, 3.796, 20.867], [-3.945, 6.418, 20.906], [-6.708, 10.337, 20.822], [-7.173, 7.063, 20.833], [-2.066, 7.716, 20.958], [-2.544, 4.44, 20.953], [1.154, 7.066, 20.948], [-5.322, 8.386, 20.885], [-5.777, 5.08, 20.919], [-8.572, 9.047, 20.885], [-9.045, 5.765, 20.909], [0.722, 3.77, 20.894], [0.24, 0.492, 20.924]]}}, {"contact_face": "(111)", "contact_strains_percent": [2.4, -3.9], "area_angstrom2": 98.6, "formula": "In48N55P51Zr63", "electron_barrier_eV": 0.1, "hole_barrier_eV": 1.23, "interface_energy_J_per_m2": 1.5, "k_mesh": [4, 2, 1], "largest_force_eV_per_angstrom": 0.072, "relaxation_settled": true, "thickest_mixed_layer_angstrom": 0.0, "contact_atoms": 118, "contact_atoms_over_3.6_angstrom_from_the_semiconductors": 90, "structure_from_the_learned_potential": {"lattice_angstrom": [[8.349, 0.0, 0.0], [0.0, 11.807, 0.0], [-0.839, -4.187, 40.941]], "species": ["Zr", "Zr", "Zr", "Zr", "Zr", "Zr", "Zr", "Zr", "Zr", "Zr", "Zr", "N", "N", "N", "N", "N", "N", "N", "N", "N", "N", "N", "Zr", "Zr", "Zr", "Zr", "Zr", "Zr", "Zr", "Zr", "Zr", "P", "P", "In", "P", "P", "P", "In", "P", "In", "In", "In", "P", "P", "In", "In", "In", "P", "P", "P", "P", "In", "In", "P", "In", "P", "In", "In", "In", "In", "In", "P", "P", "P", "P", "In", "In", "In", "In", "P", "P", "P", "P", "In", "In", "In", "In", "P", "P", "P", "P", "In", "In", "In", "In", "P", "P", "P", "P", "In", "In", "In", "In", "P", "P", "P", "P", "In", "In", "In", "In", "P", "P", "P", "P", "In", "In", "P", "In", "P", "P", "In", "P", "P", "P", "P", "In", "In", "In", "In", "P", "In", "In", "In", "P", "P", "P", "P", "P", "In", "Zr", "Zr", "Zr", "Zr", "Zr", "Zr", "Zr", "Zr", "Zr", "Zr", "N", "N", "N", "N", "N", "N", "N", "N", "N", "N", "N", "Zr", "Zr", "Zr", "Zr", "Zr", "Zr", "Zr", "Zr", "Zr", "Zr", "Zr", "N", "N", "N", "N", "N", "N", "N", "N", "N", "N", "N", "Zr", "Zr", "Zr", "Zr", "Zr", "Zr", "Zr", "Zr", "Zr", "Zr", "Zr", "N", "N", "N", "N", "N", "N", "N", "N", "N", "N", "N", "Zr", "Zr", "Zr", "Zr", "Zr", "Zr", "Zr", "Zr", "Zr", "Zr", "Zr", "N", "N", "N", "N", "N", "N", "N", "N", "N", "N", "N"], "cartesian_positions_angstrom": [[8.282, 4.117, -16.572], [3.653, 8.438, -16.529], [0.646, 7.334, -16.52], [6.665, 9.443, -16.506], [4.467, 11.62, -16.5], [5.92, 6.205, -16.485], [2.119, 1.872, -16.438], [2.967, 5.129, -16.444], [5.186, 3.04, -16.429], [7.507, 0.886, -16.401], [1.367, 10.572, -16.408], [6.5, 4.44, -15.237], [4.146, 6.628, -15.232], [3.37, 3.266, -15.212], [7.872, 10.818, -15.207], [1.204, 5.506, -15.181], [0.352, 2.363, -15.154], [1.874, 8.73, -15.163], [7.192, 7.699, -15.161], [2.701, 0.165, -15.114], [4.917, 9.836, -15.118], [5.729, 1.282, -15.106], [7.722, 5.894, -14.007], [2.436, 6.922, -13.947], [6.992, 2.812, -13.925], [3.122, 10.216, -13.911], [5.419, 7.936, -13.91], [1.688, 3.665, -13.895], [3.903, 1.559, -13.823], [6.239, 11.262, -13.81], [0.115, 9.133, -13.792], [5.986, 6.036, -12.108], [6.28, 9.388, -12.033], [3.771, 4.825, -11.933], [2.329, 8.556, -11.892], [0.466, 7.373, -11.879], [1.987, 1.9, -11.845], [0.284, 11.652, -11.812], [6.078, 1.57, -11.784], [8.306, 4.677, -11.512], [4.162, 11.593, -11.43], [6.426, 9.098, -9.446], [0.144, 10.587, -9.419], [4.063, 4.303, -9.419], [6.102, 2.786, -9.41], [2.068, 2.76, -9.363], [2.158, 9.046, -9.306], [4.257, 10.456, -9.216], [8.272, 4.128, -9.145], [6.264, 7.437, -7.452], [2.093, 7.373, -7.381], [4.19, 5.883, -7.371], [8.322, 5.93, -7.308], [6.263, 1.452, -7.265], [8.354, 0.023, -7.242], [2.089, 1.431, -7.232], [4.185, 0.066, -7.167], [2.087, 2.952, -5.218], [2.087, 8.855, -5.218], [6.262, 2.952, -5.218], [6.262, 8.855, -5.218], [0.0, 10.331, -5.218], [0.0, 4.428, -5.218], [4.174, 10.331, -5.218], [4.174, 4.428, -5.218], [4.174, 5.904, -3.131], [4.174, 0.0, -3.131], [0.0, 5.904, -3.131], [0.0, 0.0, -3.131], [2.087, 1.476, -3.131], [2.087, 7.38, -3.131], [6.262, 1.476, -3.131], [6.262, 7.38, -3.131], [6.262, 8.855, -1.044], [6.262, 2.952, -1.044], [2.087, 8.855, -1.044], [2.087, 2.952, -1.044], [4.174, 4.428, -1.044], [4.174, 10.331, -1.044], [0.0, 4.428, -1.044], [0.0, 10.331, -1.044], [0.0, 0.0, 1.044], [0.0, 5.904, 1.044], [4.174, 0.0, 1.044], [4.174, 5.904, 1.044], [6.262, 7.38, 1.044], [6.262, 1.476, 1.044], [2.087, 7.38, 1.044], [2.087, 1.476, 1.044], [2.087, 2.952, 3.131], [2.087, 8.855, 3.131], [6.262, 2.952, 3.131], [6.262, 8.855, 3.131], [0.0, 10.331, 3.131], [0.0, 4.428, 3.131], [4.174, 10.331, 3.131], [4.174, 4.428, 3.131], [4.174, 5.904, 5.218], [4.174, 0.0, 5.218], [0.0, 5.904, 5.218], [0.0, 0.0, 5.218], [2.087, 1.476, 5.218], [2.087, 7.38, 5.218], [6.262, 1.476, 5.218], [6.262, 7.38, 5.218], [6.265, 8.89, 7.218], [6.221, 3.029, 7.238], [4.139, 10.237, 7.239], [2.125, 3.004, 7.252], [0.002, 10.305, 7.332], [0.015, 4.431, 7.337], [2.072, 8.766, 7.383], [4.17, 4.514, 7.402], [2.076, 1.285, 9.122], [6.099, 1.453, 9.217], [6.289, 7.442, 9.258], [0.094, 6.032, 9.317], [8.218, 0.039, 9.355], [4.163, 11.577, 9.355], [4.168, 5.901, 9.604], [2.148, 7.496, 9.634], [6.7, 8.659, 11.415], [5.388, 2.383, 11.431], [2.078, 2.029, 11.45], [8.079, 5.202, 11.762], [4.503, 10.595, 11.76], [3.018, 4.507, 11.812], [5.905, 5.172, 11.817], [8.286, 11.472, 11.898], [2.182, 8.06, 12.311], [5.813, 0.285, 13.68], [2.728, 11.047, 13.711], [1.264, 4.604, 13.789], [7.309, 6.787, 13.799], [4.183, 5.729, 13.809], [4.92, 8.933, 13.824], [6.611, 3.603, 13.834], [3.548, 2.524, 13.844], [0.469, 1.328, 13.85], [8.111, 9.828, 13.849], [4.025, 0.647, 14.998], [6.289, 10.312, 15.013], [4.797, 3.94, 15.064], [5.507, 7.138, 15.07], [7.053, 1.73, 15.07], [1.755, 2.823, 15.102], [0.976, 11.379, 15.099], [7.817, 5.005, 15.121], [2.476, 5.977, 15.142], [3.287, 9.362, 15.146], [0.18, 8.144, 15.157], [3.691, 7.482, 16.358], [1.479, 9.582, 16.369], [0.715, 6.413, 16.38], [5.284, 2.092, 16.393], [7.531, 11.741, 16.398], [2.253, 1.016, 16.403], [4.532, 10.737, 16.413], [8.313, 3.173, 16.416], [6.006, 5.344, 16.423], [6.728, 8.551, 16.441], [3.0, 4.215, 16.457], [2.712, 11.033, 17.74], [8.027, 9.959, 17.748], [4.954, 8.9, 17.755], [3.48, 2.427, 17.766], [0.443, 1.364, 17.74], [5.765, 0.32, 17.761], [4.218, 5.689, 17.749], [1.196, 4.593, 17.759], [6.508, 3.531, 17.748], [1.94, 7.819, 17.749], [7.256, 6.753, 17.755], [1.676, 2.794, 19.107], [6.989, 1.731, 19.096], [3.957, 0.652, 19.102], [2.43, 6.023, 19.101], [7.746, 4.953, 19.104], [4.71, 3.876, 19.105], [3.189, 9.246, 19.095], [0.148, 8.172, 19.105], [5.456, 7.103, 19.104], [0.916, 11.385, 19.097], [6.227, 10.316, 19.105], [2.162, 0.992, 20.432], [7.475, 11.735, 20.429], [4.434, 10.659, 20.437], [2.908, 4.224, 20.433], [8.23, 3.154, 20.434], [5.193, 2.076, 20.431], [3.664, 7.454, 20.437], [0.632, 6.376, 20.436], [5.944, 5.305, 20.431], [1.394, 9.591, 20.433], [6.704, 8.518, 20.439], [1.11, 4.587, 21.769], [6.422, 3.501, 21.764], [3.39, 2.428, 21.77], [1.871, 7.796, 21.782], [7.181, 6.722, 21.785], [4.141, 5.656, 21.764], [2.635, 11.0, 21.782], [7.947, 9.936, 21.773], [4.914, 8.867, 21.782], [0.365, 1.353, 21.76], [5.678, 0.278, 21.764], [1.604, 2.769, 23.118], [6.914, 1.719, 23.091], [3.887, 0.614, 23.11], [2.339, 6.036, 23.126], [7.662, 4.939, 23.126], [4.612, 3.841, 23.097], [3.118, 9.216, 23.137], [0.058, 8.128, 23.127], [5.411, 7.084, 23.121], [0.874, 11.345, 23.106], [6.155, 10.283, 23.134]]}, "structure_relaxed_in_r2scan": {"lattice_angstrom": [[8.349, 0.0, 0.0], [0.0, 11.807, 0.0], [-0.795, -4.186, 40.919]], "species": ["Zr", "Zr", "Zr", "Zr", "Zr", "Zr", "Zr", "Zr", "Zr", "Zr", "Zr", "N", "N", "N", "N", "N", "N", "N", "N", "N", "N", "N", "Zr", "Zr", "Zr", "Zr", "Zr", "Zr", "Zr", "Zr", "Zr", "P", "P", "In", "P", "P", "P", "In", "P", "In", "In", "In", "P", "P", "In", "In", "In", "P", "P", "P", "P", "In", "In", "P", "In", "P", "In", "In", "In", "In", "In", "P", "P", "P", "P", "In", "In", "In", "In", "P", "P", "P", "P", "In", "In", "In", "In", "P", "P", "P", "P", "In", "In", "In", "In", "P", "P", "P", "P", "In", "In", "In", "In", "P", "P", "P", "P", "In", "In", "In", "In", "P", "P", "P", "P", "In", "In", "P", "In", "P", "P", "In", "P", "P", "P", "P", "In", "In", "In", "In", "P", "In", "In", "In", "P", "P", "P", "P", "P", "In", "Zr", "Zr", "Zr", "Zr", "Zr", "Zr", "Zr", "Zr", "Zr", "Zr", "N", "N", "N", "N", "N", "N", "N", "N", "N", "N", "N", "Zr", "Zr", "Zr", "Zr", "Zr", "Zr", "Zr", "Zr", "Zr", "Zr", "Zr", "N", "N", "N", "N", "N", "N", "N", "N", "N", "N", "N", "Zr", "Zr", "Zr", "Zr", "Zr", "Zr", "Zr", "Zr", "Zr", "Zr", "Zr", "N", "N", "N", "N", "N", "N", "N", "N", "N", "N", "N", "Zr", "Zr", "Zr", "Zr", "Zr", "Zr", "Zr", "Zr", "Zr", "Zr", "Zr", "N", "N", "N", "N", "N", "N", "N", "N", "N", "N", "N"], "cartesian_positions_angstrom": [[8.295, 4.157, -16.551], [3.657, 8.472, -16.481], [0.631, 7.341, -16.495], [6.651, 9.437, -16.486], [4.483, 11.634, -16.484], [5.901, 6.209, -16.469], [2.108, 1.881, -16.434], [2.965, 5.14, -16.41], [5.181, 3.04, -16.414], [7.512, 0.921, -16.38], [1.377, 10.583, -16.391], [6.503, 4.443, -15.269], [4.126, 6.629, -15.25], [3.371, 3.288, -15.214], [7.861, 10.834, -15.232], [1.176, 5.496, -15.191], [0.339, 2.369, -15.165], [1.854, 8.739, -15.172], [7.181, 7.715, -15.172], [2.692, 0.179, -15.139], [4.914, 9.85, -15.127], [5.715, 1.274, -15.099], [7.701, 5.932, -14.004], [2.39, 6.926, -13.953], [6.96, 2.84, -13.937], [3.112, 10.203, -13.922], [5.395, 7.931, -13.902], [1.666, 3.654, -13.907], [3.877, 1.546, -13.842], [6.237, 11.258, -13.825], [0.11, 9.15, -13.798], [5.982, 5.933, -12.136], [6.246, 9.421, -12.024], [3.73, 4.875, -11.959], [2.398, 8.531, -11.905], [0.476, 7.387, -11.882], [1.993, 1.934, -11.846], [0.347, 11.652, -11.849], [6.093, 1.557, -11.802], [8.335, 4.662, -11.527], [4.162, 11.548, -11.445], [6.446, 9.098, -9.459], [0.174, 10.569, -9.43], [4.057, 4.325, -9.43], [6.095, 2.792, -9.45], [2.082, 2.759, -9.361], [2.177, 9.016, -9.322], [4.269, 10.443, -9.207], [8.279, 4.115, -9.145], [6.269, 7.437, -7.444], [2.095, 7.369, -7.367], [4.195, 5.881, -7.382], [8.322, 5.923, -7.324], [6.268, 1.465, -7.275], [8.354, 0.016, -7.263], [2.091, 1.428, -7.224], [4.192, 0.071, -7.174], [2.087, 2.952, -5.218], [2.087, 8.855, -5.218], [6.262, 2.952, -5.218], [6.262, 8.855, -5.218], [0.0, 10.331, -5.218], [0.0, 4.428, -5.218], [4.174, 10.331, -5.218], [4.174, 4.428, -5.218], [4.174, 5.904, -3.131], [4.174, 0.0, -3.131], [0.0, 5.904, -3.131], [0.0, 0.0, -3.131], [2.087, 1.476, -3.131], [2.087, 7.38, -3.131], [6.262, 1.476, -3.131], [6.262, 7.38, -3.131], [6.262, 8.855, -1.044], [6.262, 2.952, -1.044], [2.087, 8.855, -1.044], [2.087, 2.952, -1.044], [4.174, 4.428, -1.044], [4.174, 10.331, -1.044], [0.0, 4.428, -1.044], [0.0, 10.331, -1.044], [0.0, 0.0, 1.044], [0.0, 5.904, 1.044], [4.174, 0.0, 1.044], [4.174, 5.904, 1.044], [6.262, 7.38, 1.044], [6.262, 1.476, 1.044], [2.087, 7.38, 1.044], [2.087, 1.476, 1.044], [2.087, 2.952, 3.131], [2.087, 8.855, 3.131], [6.262, 2.952, 3.131], [6.262, 8.855, 3.131], [0.0, 10.331, 3.131], [0.0, 4.428, 3.131], [4.174, 10.331, 3.131], [4.174, 4.428, 3.131], [4.174, 5.904, 5.218], [4.174, 0.0, 5.218], [0.0, 5.904, 5.218], [0.0, 0.0, 5.218], [2.087, 1.476, 5.218], [2.087, 7.38, 5.218], [6.262, 1.476, 5.218], [6.262, 7.38, 5.218], [6.275, 8.889, 7.232], [6.208, 3.043, 7.24], [4.141, 10.234, 7.228], [2.126, 3.008, 7.265], [0.0, 10.321, 7.321], [0.01, 4.439, 7.344], [2.064, 8.775, 7.392], [4.164, 4.533, 7.398], [2.057, 1.29, 9.135], [6.056, 1.465, 9.211], [6.324, 7.468, 9.292], [0.104, 6.032, 9.355], [8.184, 0.075, 9.349], [4.132, 11.566, 9.364], [4.213, 5.907, 9.643], [2.173, 7.494, 9.626], [6.705, 8.723, 11.435], [5.388, 2.304, 11.46], [2.052, 2.089, 11.461], [8.099, 5.148, 11.792], [4.514, 10.627, 11.788], [2.968, 4.6, 11.838], [5.902, 5.151, 11.814], [8.164, 11.476, 11.896], [2.151, 8.133, 12.272], [5.81, 0.274, 13.738], [2.77, 11.028, 13.759], [1.273, 4.571, 13.821], [7.3, 6.777, 13.807], [4.18, 5.727, 13.821], [4.926, 8.923, 13.844], [6.612, 3.584, 13.828], [3.527, 2.509, 13.855], [0.439, 1.306, 13.834], [8.124, 9.836, 13.851], [4.008, 0.631, 15.05], [6.287, 10.297, 15.052], [4.795, 3.948, 15.09], [5.516, 7.126, 15.094], [7.05, 1.727, 15.107], [1.751, 2.79, 15.144], [0.977, 11.377, 15.118], [7.814, 5.008, 15.138], [2.457, 5.938, 15.185], [3.29, 9.363, 15.19], [0.163, 8.124, 15.191], [3.688, 7.462, 16.335], [1.461, 9.571, 16.359], [0.715, 6.405, 16.388], [5.269, 2.086, 16.376], [7.523, 11.722, 16.38], [2.232, 0.992, 16.397], [4.533, 10.722, 16.442], [8.305, 3.175, 16.403], [5.991, 5.329, 16.405], [6.708, 8.544, 16.432], [3.007, 4.192, 16.456], [2.707, 11.031, 17.759], [8.031, 9.956, 17.752], [4.96, 8.89, 17.768], [3.473, 2.413, 17.775], [0.438, 1.362, 17.75], [5.766, 0.318, 17.771], [4.225, 5.68, 17.751], [1.197, 4.579, 17.759], [6.506, 3.523, 17.747], [1.942, 7.805, 17.757], [7.256, 6.743, 17.743], [1.681, 2.799, 19.133], [6.988, 1.715, 19.109], [3.966, 0.654, 19.135], [2.443, 6.006, 19.116], [7.757, 4.951, 19.121], [4.728, 3.871, 19.136], [3.208, 9.226, 19.1], [0.153, 8.163, 19.122], [5.474, 7.098, 19.119], [0.926, 11.379, 19.122], [6.25, 10.316, 19.137], [2.178, 0.993, 20.433], [7.489, 11.733, 20.425], [4.434, 10.658, 20.436], [2.924, 4.215, 20.432], [8.238, 3.154, 20.426], [5.205, 2.071, 20.436], [3.671, 7.443, 20.431], [0.642, 6.378, 20.438], [5.969, 5.305, 20.444], [1.419, 9.597, 20.432], [6.722, 8.512, 20.439], [1.131, 4.588, 21.732], [6.443, 3.491, 21.729], [3.408, 2.432, 21.748], [1.894, 7.793, 21.755], [7.193, 6.728, 21.762], [4.155, 5.648, 21.721], [2.65, 11.006, 21.774], [7.955, 9.933, 21.734], [4.934, 8.868, 21.74], [0.378, 1.345, 21.722], [5.698, 0.281, 21.742], [1.62, 2.776, 23.103], [6.932, 1.73, 23.077], [3.906, 0.618, 23.087], [2.365, 6.028, 23.097], [7.693, 4.939, 23.1], [4.631, 3.847, 23.07], [3.146, 9.213, 23.118], [0.089, 8.131, 23.089], [5.434, 7.081, 23.096], [0.887, 11.343, 23.089], [6.177, 10.29, 23.121]]}}, {"contact_face": "(111)", "contact_strains_percent": [5.1, -3.5], "area_angstrom2": 73.9, "formula": "In36N40P39Zr47", "electron_barrier_eV": 0.14, "hole_barrier_eV": 1.19, "interface_energy_J_per_m2": 1.49, "k_mesh": [4, 2, 1], "largest_force_eV_per_angstrom": 0.09, "relaxation_settled": true, "thickest_mixed_layer_angstrom": 0.0, "contact_atoms": 87, "contact_atoms_over_3.6_angstrom_from_the_semiconductors": 63, "structure_from_the_learned_potential": {"lattice_angstrom": [[0.0, 5.904, 0.0], [-12.523, 0.0, 0.0], [4.301, 1.057, 40.771]], "species": ["Zr", "Zr", "Zr", "Zr", "Zr", "Zr", "Zr", "Zr", "N", "N", "N", "N", "N", "N", "N", "N", "Zr", "Zr", "Zr", "Zr", "Zr", "Zr", "Zr", "P", "In", "P", "P", "P", "In", "In", "In", "P", "In", "In", "P", "P", "P", "P", "In", "In", "P", "In", "In", "In", "In", "P", "P", "P", "In", "In", "In", "P", "P", "P", "In", "In", "In", "P", "P", "P", "In", "In", "In", "P", "P", "P", "In", "In", "In", "P", "P", "P", "In", "In", "In", "P", "P", "P", "In", "In", "In", "P", "P", "P", "P", "P", "P", "In", "In", "In", "In", "In", "In", "P", "P", "P", "P", "P", "Zr", "Zr", "Zr", "Zr", "Zr", "Zr", "Zr", "Zr", "N", "N", "N", "N", "N", "N", "N", "N", "Zr", "Zr", "Zr", "Zr", "Zr", "Zr", "Zr", "Zr", "N", "N", "N", "N", "N", "N", "N", "N", "Zr", "Zr", "Zr", "Zr", "Zr", "Zr", "Zr", "Zr", "N", "N", "N", "N", "N", "N", "N", "N", "Zr", "Zr", "Zr", "Zr", "Zr", "Zr", "Zr", "Zr", "N", "N", "N", "N", "N", "N", "N", "N"], "cartesian_positions_angstrom": [[-4.8, 4.385, -16.436], [-3.282, 1.419, -16.393], [-11.125, 4.315, -16.391], [-7.98, 4.48, -16.4], [-0.128, 1.4, -16.363], [-6.442, 1.442, -16.37], [-9.482, 1.422, -16.36], [-1.693, 4.358, -16.345], [-7.954, 2.58, -15.175], [-9.557, 5.314, -15.163], [-6.395, 5.376, -15.145], [-11.046, 2.389, -15.071], [-1.684, 2.363, -15.061], [-4.881, 2.463, -15.067], [-3.294, 5.4, -15.058], [-0.113, 5.361, -15.046], [-10.964, 0.371, -13.882], [-4.973, 0.496, -13.871], [-6.428, 3.49, -13.887], [-3.236, 3.343, -13.816], [-1.746, 0.411, -13.758], [-9.468, 3.345, -13.762], [-0.095, 3.345, -13.68], [-7.009, 1.812, -11.998], [-8.325, 5.5, -11.89], [-10.906, 2.114, -11.838], [-3.693, 1.682, -11.84], [-1.542, 2.106, -11.687], [-4.324, 4.926, -11.513], [-12.392, 5.635, -11.405], [-6.421, 2.765, -9.569], [-8.322, 4.51, -9.483], [-10.39, 3.022, -9.463], [-1.947, 3.02, -9.252], [-4.229, 4.175, -9.188], [-12.441, 4.54, -9.181], [-10.374, 1.536, -7.362], [-6.304, 1.46, -7.359], [-8.351, 5.862, -7.322], [-4.226, 5.904, -7.304], [-2.091, 1.434, -7.288], [-12.457, 0.122, -7.169], [-10.436, 2.952, -5.218], [-6.262, 2.952, -5.218], [-2.087, 2.952, -5.218], [0.0, 4.428, -5.218], [-8.349, 4.428, -5.218], [-4.174, 4.428, -5.218], [-8.349, 0.0, -3.131], [-4.174, 0.0, -3.131], [0.0, 0.0, -3.131], [-10.436, 1.476, -3.131], [-6.262, 1.476, -3.131], [-2.087, 1.476, -3.131], [-6.262, 2.952, -1.044], [-2.087, 2.952, -1.044], [-10.436, 2.952, -1.044], [-8.349, 4.428, -1.044], [-4.174, 4.428, -1.044], [0.0, 4.428, -1.044], [-4.174, 0.0, 1.044], [0.0, 0.0, 1.044], [-8.349, 0.0, 1.044], [-6.262, 1.476, 1.044], [-2.087, 1.476, 1.044], [-10.436, 1.476, 1.044], [-2.087, 2.952, 3.131], [-10.436, 2.952, 3.131], [-6.262, 2.952, 3.131], [-4.174, 4.428, 3.131], [0.0, 4.428, 3.131], [-8.349, 4.428, 3.131], [0.0, 0.0, 5.218], [-8.349, 0.0, 5.218], [-4.174, 0.0, 5.218], [-2.087, 1.476, 5.218], [-10.436, 1.476, 5.218], [-6.262, 1.476, 5.218], [-2.094, 3.032, 7.185], [-10.366, 2.983, 7.276], [-6.342, 2.987, 7.274], [-4.204, 4.394, 7.289], [-12.504, 4.391, 7.29], [-8.354, 4.53, 7.489], [-2.098, 1.485, 9.16], [-10.5, 1.382, 9.251], [-6.218, 1.388, 9.248], [-0.07, 5.863, 9.34], [-4.129, 5.864, 9.342], [-8.359, 5.857, 9.906], [-5.66, 2.488, 11.405], [-11.057, 2.492, 11.405], [-2.091, 2.372, 11.47], [-0.888, 5.019, 11.763], [-3.324, 5.027, 11.766], [-6.538, 5.056, 11.909], [-10.184, 5.051, 11.912], [-8.36, 2.212, 12.092], [-8.359, 0.283, 13.759], [-11.515, 0.305, 13.796], [-5.204, 0.304, 13.796], [-0.504, 3.288, 13.833], [-3.688, 3.289, 13.833], [-2.098, 0.342, 13.844], [-6.829, 3.264, 13.919], [-9.888, 3.261, 13.923], [-9.928, 1.247, 15.096], [-6.788, 1.249, 15.095], [-2.097, 4.269, 15.096], [-0.54, 1.326, 15.106], [-3.652, 1.326, 15.106], [-11.507, 4.289, 15.122], [-5.209, 4.29, 15.121], [-8.357, 4.238, 15.15], [-2.097, 2.333, 16.42], [-9.933, 5.252, 16.439], [-6.785, 5.254, 16.438], [-11.496, 2.3, 16.436], [-5.221, 2.302, 16.433], [-3.655, 5.273, 16.436], [-0.54, 5.271, 16.436], [-8.358, 2.252, 16.46], [-8.357, 0.342, 17.769], [-6.793, 3.307, 17.765], [-11.492, 0.368, 17.757], [-9.922, 3.305, 17.767], [-2.096, 0.388, 17.758], [-0.529, 3.331, 17.755], [-5.223, 0.371, 17.756], [-3.662, 3.333, 17.754], [-11.488, 4.331, 19.091], [-9.924, 1.374, 19.094], [-2.097, 4.343, 19.089], [-0.532, 1.392, 19.087], [-5.23, 4.334, 19.092], [-3.663, 1.395, 19.087], [-8.358, 4.32, 19.094], [-6.792, 1.378, 19.093], [-9.922, 5.335, 20.413], [-8.359, 2.379, 20.417], [-0.527, 5.354, 20.403], [-11.487, 2.392, 20.408], [-3.663, 5.36, 20.401], [-2.095, 2.414, 20.402], [-6.796, 5.339, 20.414], [-5.228, 2.404, 20.41], [-0.53, 3.419, 21.721], [-11.484, 0.455, 21.726], [-3.661, 3.433, 21.73], [-2.092, 0.478, 21.712], [-6.796, 3.401, 21.728], [-5.236, 0.469, 21.72], [-9.925, 3.401, 21.735], [-8.363, 0.446, 21.734], [-11.469, 4.409, 23.051], [-9.92, 1.455, 23.08], [-2.091, 4.452, 23.044], [-0.536, 1.485, 23.051], [-5.236, 4.424, 23.056], [-3.662, 1.506, 23.027], [-8.372, 4.387, 23.061], [-6.787, 1.461, 23.07]]}, "structure_relaxed_in_r2scan": {"lattice_angstrom": [[0.0, 5.904, 0.0], [-12.523, 0.0, 0.0], [4.336, 0.975, 40.772]], "species": ["Zr", "Zr", "Zr", "Zr", "Zr", "Zr", "Zr", "Zr", "N", "N", "N", "N", "N", "N", "N", "N", "Zr", "Zr", "Zr", "Zr", "Zr", "Zr", "Zr", "P", "In", "P", "P", "P", "In", "In", "In", "P", "In", "In", "P", "P", "P", "P", "In", "In", "P", "In", "In", "In", "In", "P", "P", "P", "In", "In", "In", "P", "P", "P", "In", "In", "In", "P", "P", "P", "In", "In", "In", "P", "P", "P", "In", "In", "In", "P", "P", "P", "In", "In", "In", "P", "P", "P", "In", "In", "In", "P", "P", "P", "P", "P", "P", "In", "In", "In", "In", "In", "In", "P", "P", "P", "P", "P", "Zr", "Zr", "Zr", "Zr", "Zr", "Zr", "Zr", "Zr", "N", "N", "N", "N", "N", "N", "N", "N", "Zr", "Zr", "Zr", "Zr", "Zr", "Zr", "Zr", "Zr", "N", "N", "N", "N", "N", "N", "N", "N", "Zr", "Zr", "Zr", "Zr", "Zr", "Zr", "Zr", "Zr", "N", "N", "N", "N", "N", "N", "N", "N", "Zr", "Zr", "Zr", "Zr", "Zr", "Zr", "Zr", "Zr", "N", "N", "N", "N", "N", "N", "N", "N"], "cartesian_positions_angstrom": [[-4.838, 4.364, -16.403], [-3.336, 1.415, -16.353], [-11.15, 4.314, -16.364], [-8.002, 4.484, -16.382], [-0.147, 1.411, -16.349], [-6.467, 1.436, -16.332], [-9.511, 1.431, -16.328], [-1.726, 4.377, -16.318], [-7.978, 2.576, -15.173], [-9.59, 5.36, -15.175], [-6.417, 5.406, -15.164], [-11.082, 2.398, -15.07], [-1.708, 2.358, -15.087], [-4.912, 2.471, -15.082], [-3.318, 5.42, -15.06], [-0.157, 5.375, -15.07], [-11.031, 0.397, -13.876], [-4.996, 0.507, -13.854], [-6.458, 3.477, -13.874], [-3.267, 3.361, -13.806], [-1.757, 0.431, -13.732], [-9.516, 3.404, -13.805], [-0.122, 3.344, -13.682], [-6.898, 1.753, -11.979], [-8.31, 5.492, -11.937], [-10.877, 2.161, -11.874], [-3.691, 1.767, -11.811], [-1.497, 2.104, -11.682], [-4.203, 4.973, -11.517], [-12.451, 5.614, -11.395], [-6.392, 2.773, -9.597], [-8.308, 4.496, -9.498], [-10.379, 3.014, -9.474], [-1.957, 2.996, -9.252], [-4.216, 4.184, -9.199], [-12.445, 4.511, -9.176], [-10.359, 1.53, -7.355], [-6.291, 1.469, -7.36], [-8.332, 5.852, -7.34], [-4.22, 5.901, -7.312], [-2.084, 1.426, -7.274], [-12.447, 0.117, -7.18], [-10.436, 2.952, -5.218], [-6.262, 2.952, -5.218], [-2.087, 2.952, -5.218], [0.0, 4.428, -5.218], [-8.349, 4.428, -5.218], [-4.174, 4.428, -5.218], [-8.349, 0.0, -3.131], [-4.174, 0.0, -3.131], [0.0, 0.0, -3.131], [-10.436, 1.476, -3.131], [-6.262, 1.476, -3.131], [-2.087, 1.476, -3.131], [-6.262, 2.952, -1.044], [-2.087, 2.952, -1.044], [-10.436, 2.952, -1.044], [-8.349, 4.428, -1.044], [-4.174, 4.428, -1.044], [0.0, 4.428, -1.044], [-4.174, 0.0, 1.044], [0.0, 0.0, 1.044], [-8.349, 0.0, 1.044], [-6.262, 1.476, 1.044], [-2.087, 1.476, 1.044], [-10.436, 1.476, 1.044], [-2.087, 2.952, 3.131], [-10.436, 2.952, 3.131], [-6.262, 2.952, 3.131], [-4.174, 4.428, 3.131], [0.0, 4.428, 3.131], [-8.349, 4.428, 3.131], [0.0, 0.0, 5.218], [-8.349, 0.0, 5.218], [-4.174, 0.0, 5.218], [-2.087, 1.476, 5.218], [-10.436, 1.476, 5.218], [-6.262, 1.476, 5.218], [-2.089, 3.042, 7.172], [-10.349, 2.989, 7.284], [-6.354, 2.988, 7.285], [-4.206, 4.384, 7.27], [-12.497, 4.386, 7.271], [-8.351, 4.556, 7.505], [-2.092, 1.506, 9.15], [-10.507, 1.379, 9.247], [-6.2, 1.379, 9.249], [-0.083, 5.868, 9.313], [-4.1, 5.867, 9.311], [-8.353, 5.915, 9.999], [-5.633, 2.448, 11.427], [-11.071, 2.445, 11.426], [-2.102, 2.32, 11.481], [-0.916, 5.024, 11.735], [-3.262, 5.031, 11.735], [-6.501, 5.065, 11.931], [-10.208, 5.068, 11.93], [-8.353, 2.221, 12.063], [-8.358, 0.316, 13.77], [-11.525, 0.339, 13.822], [-5.193, 0.333, 13.828], [-0.52, 3.34, 13.842], [-3.675, 3.338, 13.84], [-2.098, 0.367, 13.865], [-6.838, 3.291, 13.929], [-9.88, 3.293, 13.928], [-9.926, 1.276, 15.123], [-6.788, 1.278, 15.125], [-2.096, 4.301, 15.164], [-0.529, 1.375, 15.133], [-3.66, 1.372, 15.137], [-11.504, 4.315, 15.164], [-5.21, 4.319, 15.166], [-8.356, 4.281, 15.172], [-2.096, 2.363, 16.401], [-9.923, 5.284, 16.402], [-6.789, 5.288, 16.406], [-11.485, 2.352, 16.408], [-5.227, 2.358, 16.402], [-3.649, 5.31, 16.418], [-0.54, 5.31, 16.416], [-8.357, 2.288, 16.438], [-8.358, 0.353, 17.771], [-6.794, 3.313, 17.782], [-11.49, 0.376, 17.766], [-9.923, 3.318, 17.778], [-2.096, 0.398, 17.776], [-0.524, 3.33, 17.767], [-5.227, 0.379, 17.763], [-3.665, 3.339, 17.767], [-11.485, 4.317, 19.127], [-9.925, 1.357, 19.131], [-2.09, 4.334, 19.13], [-0.536, 1.383, 19.12], [-5.233, 4.316, 19.137], [-3.659, 1.385, 19.116], [-8.361, 4.31, 19.118], [-6.787, 1.36, 19.136], [-9.919, 5.317, 20.415], [-8.356, 2.374, 20.421], [-0.523, 5.343, 20.407], [-11.488, 2.375, 20.412], [-3.662, 5.343, 20.414], [-2.101, 2.39, 20.405], [-6.794, 5.323, 20.414], [-5.217, 2.379, 20.416], [-0.53, 3.392, 21.71], [-11.487, 0.428, 21.705], [-3.654, 3.39, 21.727], [-2.086, 0.454, 21.697], [-6.788, 3.386, 21.708], [-5.23, 0.445, 21.705], [-9.925, 3.379, 21.727], [-8.357, 0.409, 21.714], [-11.463, 4.365, 23.061], [-9.924, 1.397, 23.086], [-2.086, 4.4, 23.048], [-0.534, 1.424, 23.06], [-5.242, 4.385, 23.058], [-3.659, 1.46, 23.033], [-8.379, 4.351, 23.061], [-6.785, 1.413, 23.069]]}}], "notes_on_the_results": {"notes": ["in cell 4 the two interfaces together are rich in the semiconductor's anions, as the search could choose among a face's endings and add atoms; a real contact with fewer to draw on could have another barrier", "the chemical potentials given are in the middle of the range that the two crystals allow; the search could add or remove atoms at those, as if from a reservoir, and the interface energy includes what that gained; had the two crystals been their only source, with pure elements left over, the same cells would give about 2.5 J/m², or less if those elements reacted in turn"]}, "run_times": ["structure search with the learned potential PET-MAD, 6 runs (97 to 217 atoms): 525 to 1,115 s each on 16 vCPUs (AMD EPYC, Intel Xeon).", "r²SCAN relaxation in our DFT code, 4 runs (162 to 217 atoms): 184 to 389 s each on 16 vCPUs (AMD EPYC).", "r²SCAN single point in our DFT code (206 atoms): 479 s on 60 vCPUs (AMD EPYC).", "r²SCAN single point in our DFT code, 2 runs (208 to 217 atoms): 105 to 138 s each on 60 vCPUs (AMD EPYC).", "r²SCAN single point in our DFT code (162 atoms): 135 s on 16 vCPUs (AMD EPYC)."]}